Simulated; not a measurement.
{"material": "amorphous Fe₅₅B₃₅Ta₁₀", "family": "amorphous magnets", "design": {"base": "Fe", "second": "B", "second_percent": 35, "third": "Ta", "third_percent": 10, "fourth": null, "fourth_percent": 0}, "nominal_atomic_percent": {"B": 35.0, "Fe": 55.0, "Ta": 10.0}, "method": "One cell of this glass, which learned potentials quenched from the melt and DFT then relaxed. One cell's values scatter about the glass's. So fast a quench leaves more disorder than a real glass has, and the composition may really crystallise or unmix. VASP then calculated the cells in r²SCAN at one k-point, with collinear spin from a ferromagnetic start. A cell counts as relaxed if no force is over 0.15 eV/Å. A learned potential proposes how the ions follow a strain, and directions in which it slides are pinned. That can leave one cell's modulus a fifth too high. The moduli are Voigt's averages, an upper bound. Neighbours are counted within the mean of their solid-angle shells (but within 0.4 Å of the sum of their covalent radii for a pair of B or P with B, Si, P or Ge), and their means are over the atoms. The mean bond length averages each kind of bond's median. The formation energy is from the elements' crystals and molecules, whose runs had their own cutoff and k-meshes, with no correction.", "check_against_measurements": {"summary": "Against 43 measurements on amorphous films, ribbons and bulk glasses of Fe, Co and Ni, this method's saturation magnetisation was 0.03 T high on average, and its root-mean-square error in a change was 0.20 T. Over amorphous metals of all sorts, those errors were 3% high and 9% for 31 densities, and 9% low and 17% for 58 Young's moduli. Nothing else was compared for such magnets. Most of those magnetisations were measured at room temperature, while the calculation is at 0 K, so an alloy that has a moment here may have a low Curie temperature, or be no ferromagnet at all. Iron alloys with Cr or Mo came out 0.25 T too high on average, and up to 0.43.", "properties": {"saturation magnetisation μ₀Mₛ": {"bar": "missed, with an error in a change of 0.20 T, against a bar of 0.15 and 0.52 for predicting no change", "least_change_taken_as_resolved": "0.21 T"}, "density": {"bar": "missed, with an error in a change of 9%, against a bar of 5.5% and 80% for predicting no change", "least_change_taken_as_resolved": "10%"}, "Young's modulus": {"bar": "missed, with an error in a change of 17% (20% among films), against a bar of 11% and 81% for predicting no change", "least_change_taken_as_resolved": "22%"}}}, "caution": "Some of these results are doubtful; see the notes after them.", "atoms_in_the_cell": {"B": 34, "Fe": 54, "Ta": 10}, "density_g_per_cm3": 8.702, "youngs_modulus_gpa": 186.459, "mean_coordination": 11.653, "mean_bond_length_angstrom": 2.42, "formation_energy_ev_per_atom": -0.055, "bulk_modulus_gpa": 200.709, "shear_modulus_gpa": 69.307, "failures": ["The run was lost."], "structure_from_the_learned_potential": {"cubic_cell_side_angstrom": 9.972, "positions_angstrom": {"B": [[9.564, 6.815, 8.135], [5.551, 4.593, 7.378], [5.537, 8.957, 6.574], [5.761, 5.709, 9.256], [3.072, 6.53, 4.314], [1.355, 8.95, 3.475], [4.489, 7.817, 7.426], [2.076, 9.844, 4.83], [0.509, 1.648, 6.157], [8.324, 6.493, 4.85], [8.659, 8.247, 0.926], [9.954, 3.017, 0.022], [5.227, 2.604, 2.411], [1.958, 3.021, 2.52], [3.738, 1.062, 1.922], [4.821, 4.204, 3.235], [3.147, 2.467, 9.164], [0.183, 6.312, 5.173], [2.886, 4.265, 9.212], [1.972, 6.752, 0.694], [4.447, 2.507, 5.713], [6.001, 8.526, 2.36], [6.448, 2.46, 8.794], [6.998, 4.446, 6.318], [1.212, 0.008, 6.347], [7.861, 1.276, 3.855], [3.384, 0.827, 0.062], [3.562, 7.567, 1.467], [2.977, 3.53, 5.387], [7.892, 3.844, 3.131], [7.372, 8.991, 6.962], [2.681, 7.207, 7.059], [0.464, 4.569, 5.454], [0.808, 6.636, 6.81]], "Fe": [[3.222, 9.201, 6.506], [1.645, 7.822, 5.216], [7.946, 9.553, 2.826], [2.054, 0.757, 8.298], [9.238, 0.281, 7.033], [3.711, 2.404, 3.749], [1.693, 5.998, 8.66], [2.309, 5.406, 5.953], [9.829, 6.457, 1.586], [4.812, 6.392, 3.044], [7.758, 6.53, 9.823], [6.89, 5.225, 4.273], [6.183, 2.678, 6.807], [7.092, 9.61, 0.647], [7.217, 0.659, 8.379], [2.767, 4.712, 3.433], [5.697, 0.565, 3.005], [1.914, 7.019, 2.714], [5.572, 7.209, 0.784], [0.081, 9.429, 1.954], [5.468, 1.709, 0.526], [6.186, 2.758, 4.315], [4.791, 4.692, 5.385], [0.463, 7.88, 9.887], [2.29, 9.356, 1.345], [7.976, 2.363, 0.11], [7.191, 0.621, 5.651], [8.687, 2.599, 7.819], [8.439, 8.485, 8.645], [1.21, 2.984, 4.522], [7.219, 2.185, 2.176], [4.478, 7.165, 5.564], [0.99, 8.484, 7.696], [4.938, 3.761, 9.2], [4.898, 0.602, 5.314], [7.507, 6.978, 2.369], [9.469, 5.044, 3.662], [8.939, 5.256, 6.653], [3.653, 3.499, 7.305], [9.546, 7.735, 3.71], [8.71, 4.379, 1.257], [9.026, 7.831, 6.249], [1.357, 4.503, 0.989], [1.919, 0.966, 3.11], [4.1, 5.886, 7.928], [3.715, 5.711, 0.467], [2.579, 1.559, 5.954], [4.707, 9.421, 0.943], [9.521, 4.916, 9.078], [1.723, 1.938, 0.665], [5.928, 8.559, 8.687], [9.799, 0.355, 4.532], [7.247, 4.401, 8.547], [3.651, 3.37, 1.333]], "Ta": [[3.785, 8.838, 3.544], [1.174, 3.384, 7.627], [6.689, 6.681, 7.095], [9.701, 2.222, 2.396], [4.634, 0.922, 7.983], [6.216, 4.584, 1.381], [3.153, 8.328, 9.167], [6.669, 8.199, 4.589], [8.669, 2.952, 5.289], [9.75, 0.546, 9.61]]}}, "structure_relaxed_by_dft": {"cubic_cell_side_angstrom": 9.97, "positions_angstrom": {"B": [[9.607, 6.847, 8.156], [5.54, 4.525, 7.283], [5.554, 8.899, 6.621], [5.766, 5.823, 9.295], [3.02, 6.561, 4.272], [1.394, 8.988, 3.457], [4.47, 7.757, 7.421], [2.122, 9.825, 4.813], [0.491, 1.724, 6.116], [8.31, 6.529, 4.907], [8.667, 8.271, 0.87], [9.879, 2.984, 0.056], [5.239, 2.604, 2.371], [1.872, 3.076, 2.52], [3.843, 1.096, 1.948], [4.82, 4.174, 3.141], [3.116, 2.432, 9.114], [0.152, 6.294, 5.223], [2.85, 4.194, 9.2], [2.027, 6.832, 0.69], [4.426, 2.465, 5.704], [6.038, 8.543, 2.4], [6.383, 2.385, 8.717], [7.047, 4.385, 6.357], [1.214, 0.044, 6.32], [7.979, 1.232, 3.865], [3.461, 0.918, 0.092], [3.53, 7.582, 1.458], [3.007, 3.536, 5.367], [7.936, 3.895, 3.112], [7.33, 8.899, 6.931], [2.684, 7.203, 7.085], [0.402, 4.549, 5.534], [0.821, 6.661, 6.821]], "Fe": [[3.241, 9.224, 6.513], [1.65, 7.834, 5.233], [7.994, 9.463, 2.899], [1.952, 0.665, 8.411], [9.273, 0.323, 7.104], [3.748, 2.404, 3.736], [1.647, 5.967, 8.68], [2.262, 5.392, 5.87], [9.882, 6.49, 1.52], [4.828, 6.36, 3.086], [7.789, 6.54, 9.855], [6.847, 5.26, 4.308], [6.164, 2.619, 6.744], [7.154, 9.711, 0.683], [7.136, 0.562, 8.326], [2.811, 4.712, 3.387], [5.74, 0.558, 3.021], [1.87, 7.049, 2.706], [5.574, 7.197, 0.918], [0.087, 9.425, 1.946], [5.515, 1.703, 0.508], [6.165, 2.779, 4.306], [4.764, 4.681, 5.321], [0.527, 7.986, 9.834], [2.299, 9.488, 1.303], [7.891, 2.458, 0.085], [7.261, 0.597, 5.656], [8.499, 2.551, 7.759], [8.43, 8.465, 8.63], [1.243, 3.049, 4.54], [7.239, 2.179, 2.213], [4.39, 7.12, 5.547], [1.046, 8.499, 7.679], [4.946, 3.762, 9.181], [4.952, 0.54, 5.302], [7.576, 6.952, 2.432], [9.693, 5.047, 3.552], [8.925, 5.321, 6.713], [3.636, 3.45, 7.304], [9.572, 7.765, 3.767], [8.714, 4.436, 1.251], [9.057, 7.941, 6.233], [1.319, 4.524, 0.961], [1.938, 1.042, 3.111], [4.067, 5.803, 7.891], [3.728, 5.644, 0.454], [2.579, 1.542, 5.887], [4.725, 9.41, 0.941], [9.478, 4.881, 9.061], [1.685, 1.986, 0.641], [5.909, 8.389, 8.773], [9.925, 0.417, 4.545], [7.203, 4.394, 8.626], [3.609, 3.282, 1.272]], "Ta": [[3.779, 8.818, 3.494], [1.107, 3.27, 7.707], [6.627, 6.617, 7.035], [9.665, 2.267, 2.423], [4.584, 0.935, 8.008], [6.217, 4.568, 1.381], [3.207, 8.278, 9.193], [6.631, 8.167, 4.614], [8.642, 2.994, 5.193], [9.625, 0.585, 9.672]]}}, "notes_on_the_results": {"known_limit": "This method's moduli of metallic glasses are probably too high for r²SCAN, because DFT's stresses are taken along the ions' moves that a learned potential proposes. "}, "run_times": ["melt and quench on the learned potential PET-OMat-S 1.0 (with VASP's single points, to correct its pressure), 4 runs (98 to 102 atoms): 2,760 to 3,748 s each on 16 vCPUs (AMD EPYC).", "r²SCAN relaxation in VASP, 4 runs (98 to 102 atoms): 1,529 to 4,594 s each on 16 vCPUs (AMD EPYC, Intel Xeon).", "r²SCAN elastic constants in VASP, 4 runs (98 to 102 atoms): 2,259 to 3,005 s each on 16 vCPUs (AMD EPYC, Intel Xeon)."]}